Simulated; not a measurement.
{"formula": "VCu5Al2", "space_group": "P4/mmm", "property": "electric field gradients and quadrupole couplings", "method": {"name": "r²SCAN", "program": "dft", "known_error": "In our tests on 74 crystals, none a known magnet or with a U, 83 quadrupole couplings lay typically 10% from the measured ones, but small ones can be far off, and in four salts with nearly degenerate d orbitals Fe's Mössbauer splittings were mostly 1.6 to 3 times too large."}, "notes": ["The gradients are for atoms at rest. Vzz is the tensor's principal value of largest size. A coupling is the size of eQVzz/h, for the isotope's tabulated quadrupole moment Q (Stone, IAEA, INDC(NDS)-0833, 2021). A site's number counts its element's sites in the structure's order.", "The gradients are those of the magnetic state, whose order, uneven filling of the orbitals or slight distortion can give a site a gradient or an asymmetry that the structure's symmetry forbids. Where it makes a site's atoms differ, the largest is given. An NQR line leaves out the hyperfine field of that order, which would split it.", "The remaining notes are on the crystal's structure and ground state.", "r²SCAN can give a metal moments that are too large, or that the real one lacks, and can choose the wrong order."], "caution": "Some of these results are doubtful; see the notes after them.", "structure": {"cell": {"a": 4.12, "c": 5.946}, "sites": [["V", "1a", 0, 0, 0], ["Cu", "1d", 0.5, 0.5, 0.5], ["Cu", "4i", 0, 0.5, 0.257], ["Al", "1b", 0, 0, 0.5], ["Al", "1c", 0.5, 0.5, 0]], "relaxed_in": "r²SCAN", "starting_structure": "a calculated one from the Open Quantum Materials Database"}, "values": {"sites": {"V": {"Vzz_1e21_V_per_m2": -0.05, "asymmetry": 0.0, "isotope": "51V", "quadrupole_coupling_size_MHz": 0.068, "highest_NQR_line_MHz": 0.015}, "Cu1": {"Vzz_1e21_V_per_m2": 1.0, "asymmetry": 0.0, "Vzz_axis": "along c", "isotope": "63Cu", "quadrupole_coupling_size_MHz": 5.32, "highest_NQR_line_MHz": 2.66}, "Cu2": {"Vzz_1e21_V_per_m2": -0.42, "asymmetry": 0.47, "Vzz_axis": "at right angles to c", "isotope": "63Cu", "quadrupole_coupling_size_MHz": 2.21, "highest_NQR_line_MHz": 1.15}, "Al1": {"Vzz_1e21_V_per_m2": -1.52, "asymmetry": 0.0, "isotope": "27Al", "quadrupole_coupling_size_MHz": 5.37, "highest_NQR_line_MHz": 1.61}, "Al2": {"Vzz_1e21_V_per_m2": 1.58, "asymmetry": 0.0, "isotope": "27Al", "quadrupole_coupling_size_MHz": 5.6, "highest_NQR_line_MHz": 1.68}}}, "ground_state": {"method": "r²SCAN", "program": "dft", "energy_above_hull_meV_per_atom": 65, "magnetic_order": "antiferromagnetic"}, "notes_on_the_results": {"notes": ["By Löwdin's projections, Cu1's d orbitals hold 9.77 electrons, and dxy + dx²−y² − (dxz + dyz)/2 − dz² is 0.00, with z along the axis of Vzz; Cu2's d orbitals hold 9.73 electrons, and dxy + dx²−y² − (dxz + dyz)/2 − dz² is +0.01, with z along the axis of Vzz. These counts move charge from anions to cations, so they compare only between sites with like neighbours, and to about 0.03 electron. A positive imbalance makes Vzz more positive, but uneven p orbitals, which aren't counted, often outweigh it.", "At V, Al1 and Al2, a coarser mesh of k-points may change the gradient by up to a quarter, or by 0.04 × 10²¹ V/m² where it is small."]}, "run_times": {"this_property": ["r²SCAN single point with electric field gradients, 2 runs (16 atoms, spin-polarised): 29 s (432 k-points) and 69 s (972 k-points) on 16 vCPUs (Intel Xeon).", "r²SCAN single point (16 atoms, 432 k-points, spin-polarised): 27 s on 16 vCPUs (AMD EPYC).", "Together these used 33 vCPU-minutes."]}}